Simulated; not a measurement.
{"formula": "Na2LiMgH5", "space_group": "Cmc2_1", "property": "electric field gradients and quadrupole couplings", "method": {"name": "r²SCAN", "program": "dft", "known_error": "In our tests on 74 crystals, 83 quadrupole couplings of various elements lay typically 10% from the measured ones, and within 25% four times in five, though small ones can be far off."}, "notes": ["The gradients are for atoms at rest. Vzz is the tensor's principal value of largest size. A coupling is the size of eQVzz/h, for the isotope's tabulated quadrupole moment Q (Stone, IAEA, INDC(NDS)-0833, 2021). A site's number counts its element's sites in the structure's order.", "Our tests had no ²H.", "The remaining notes are on the crystal's structure and ground state.", "The gap in r²SCAN is typically 20 to 30% too narrow, by our tests."], "caution": "Some of these results are doubtful; see the notes after them.", "structure": {"cell": {"a": 3.239, "b": 12.491, "c": 10.392}, "sites": [["Na", "4a", 0, 0.1024, 0], ["Na", "4a", 0, 0.1527, 0.3815], ["Li", "4a", 0, 0.2275, 0.6497], ["Mg", "4a", 0, 0.458, 0.2181], ["H", "4a", 0, 0.0618, 0.6341], ["H", "4a", 0, 0.2774, 0.0182], ["H", "4a", 0, 0.3085, 0.2669], ["H", "4a", 0, 0.3879, 0.6695], ["H", "4a", 0, 0.499, 0.8918]], "relaxed_in": "r²SCAN", "starting_structure": "a calculated one from the Alexandria database"}, "values": {"sites": {"Na1": {"Vzz_1e21_V_per_m2": -0.95, "asymmetry": 0.14, "Vzz_axis": "at 14° to the line to its nearest atom, an H", "isotope": "23Na", "quadrupole_coupling_size_MHz": 2.38, "highest_NQR_line_MHz": 1.19}, "Na2": {"Vzz_1e21_V_per_m2": 0.155, "asymmetry": 1.0, "isotope": "23Na", "quadrupole_coupling_size_MHz": 0.391, "highest_NQR_line_MHz": 0.226}, "Li": {"Vzz_1e21_V_per_m2": -0.095, "asymmetry": 0.21, "isotope": "7Li", "quadrupole_coupling_size_MHz": 0.092, "highest_NQR_line_MHz": 0.046}, "Mg": {"Vzz_1e21_V_per_m2": -0.68, "asymmetry": 0.06, "isotope": "25Mg", "quadrupole_coupling_size_MHz": 3.28, "highest_NQR_line_MHz": 0.984}, "H1": {"Vzz_1e21_V_per_m2": 0.54, "asymmetry": 0.21, "isotope": "2H", "quadrupole_coupling_size_MHz": 0.037, "highest_NQR_line_MHz": 0.03}, "H2": {"Vzz_1e21_V_per_m2": -0.073, "asymmetry": 0.23, "isotope": "2H", "quadrupole_coupling_size_MHz": 0.0051, "highest_NQR_line_MHz": 0.0041}, "H3": {"Vzz_1e21_V_per_m2": 0.34, "asymmetry": 0.23, "isotope": "2H", "quadrupole_coupling_size_MHz": 0.024, "highest_NQR_line_MHz": 0.019}, "H4": {"Vzz_1e21_V_per_m2": 0.34, "asymmetry": 0.13, "isotope": "2H", "quadrupole_coupling_size_MHz": 0.023, "highest_NQR_line_MHz": 0.018}, "H5": {"Vzz_1e21_V_per_m2": 0.29, "asymmetry": 0.04, "isotope": "2H", "quadrupole_coupling_size_MHz": 0.02, "highest_NQR_line_MHz": 0.015}}}, "ground_state": {"method": "r²SCAN", "program": "dft", "energy_above_hull_meV_per_atom": 58, "magnetic_order": "none"}, "notes_on_the_results": {"notes": ["Where the asymmetry is near 1, Vzz's sign and axis say little."]}, "run_times": {"this_property": ["r²SCAN single point with electric field gradients (18 atoms, 180 k-points): 17 s on 4 vCPUs (Intel Xeon)."]}}